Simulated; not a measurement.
{"formula": "MgCdTe2", "space_group": "P-4m2", "property": "point defect", "of": {"defect": "Li on Mg's site"}, "method": {"name": "r²SCAN+rVV10 supercell at one k-point, searched from several starting structures in PBEsol, corrected for its size, and set against HSE06's band edges", "program": "VASP 6.6.1, with our DFT code for the band edges and the permittivity, and pydefect 0.10.1 for the correction", "known_error": "Twenty-four acceptors' levels were 0.26 eV from measured ones on average, and mostly too deep, and localised holes were up to 0.8 eV too deep; formation energies were 0.5 eV off for Schottky and Frenkel pairs, nearly all in halides, and a like calculation of neutral oxygen vacancies was 0.8 eV off."}, "notes": ["Charges from +1 to −1 were calculated, in a supercell of 48 atoms whose images lie 12.1 Å apart. There, at one mean-value k-point, away from Γ, VASP relaxed ten defect structures with PBEsol, and then, with r²SCAN+rVV10, the best at each charge that the defect held. A relaxation stops, often at its first step in the second functional, once it is predicted to gain under 4 meV more in the first or 8 meV in the second, and that gain is counted. One that runs out of steps may have up to 50 meV left. The size correction (after Kumagai and Oba) uses a static permittivity of 8.6 to 8.7 by axis.", "Only the nearest neighbours are listed, so longer bonds may be left out.", "The remaining notes are on the crystal's structure and ground state.", "The gap in r²SCAN+rVV10 is typically 20 to 30% too narrow, by our tests.", "With spin–orbit coupling a gap in r²SCAN+rVV10 is usually too narrow, so it needn't be nearer the real one than the gap without."], "caution": "Some of these results are doubtful; see the notes after them.", "values": {"host_band_gap_eV": 2.37, "stable_charges": [0, -1], "further_charges_may_be_stable": true, "transition_levels": [{"charges": "0/-1", "above_valence_band_eV": 0.41, "below_conduction_band_eV": 1.96}], "formation_energy_with_fermi_level_at_valence_band_top_eV": {"+1": 1.16, "0": 1.0, "-1": 1.41}, "formation_energy_with_fermi_level_in_mid_gap_eV": 0.22, "growth_for_these_energies": {"favours_the_defect": "most", "chemical_potentials_from_elements_at_0_K_eV": {"Li": -1.72, "Mg": -1.97}, "in_equilibrium_with": ["solid MgTe from the Materials Project", "solid Li₂Te from the Materials Project", "solid MgTe₂ from the Materials Project"]}, "unpaired_electrons": {"0": 1, "-1": 0}}, "structure": {"cell": {"a": 4.589, "c": 6.454}, "sites": [["Mg", "1a", 0, 0, 0], ["Cd", "1c", 0.5, 0.5, 0.5], ["Te", "2g", 0, 0.5, 0.2445]], "relaxed_in": "r²SCAN+rVV10", "starting_structure": "a calculated one from the Materials Project"}, "ground_state": {"method": "r²SCAN+rVV10", "program": "our DFT code", "energy_above_hull_meV_per_atom": 3, "magnetic_order": "none"}, "notes_on_the_results": {"notes": ["Aligned by the mean electrostatic potential, HSE06's valence-band top lies 0.25 eV below r²SCAN+rVV10's, and its conduction-band bottom 0.12 eV above r²SCAN+rVV10's, whose gap is 2.00 eV with the supercell's settings. These values leave out spin–orbit coupling, which narrows the ground state's gap by 0.25 eV. Unless it is said below, a deep level stays put while those edges move, so its depth changes by that edge's shift.", "At the level (0/−1) the hole is localised on a single Te (one with 2 Cd, 1 Li and 1 Mg neighbours), though it is at the point of spreading. Its energy is taken from the orbital that it empties, in the distorted cell with that orbital filled, since r²SCAN would spread it out, and moves with the valence-band top from r²SCAN to HSE06. In our tests holes that spread this far over their neighbours came out 0.2 to 0.3 eV too deep in a cell of the usual size. It isn't known whether the defect can turn positive, since no starting structure put a second hole into the first one's distortion.", "At a charge of −1, it has 4 Te at 2.71 Å, where Mg had 4 Te at 2.78 Å. At a charge of 0 the defect has the localised hole. 41% of its orbital is on one Te, with 8% on another Te, 4.5 Å away. The first Te's bond to Li, of 2.71 Å, lengthens by 0.34 Å, its bond to Mg, of 2.75 Å, lengthens by 0.12 Å, and its 2 bonds to Cd, of 2.80 Å, lengthen by 0.05 Å. The Te moves 0.27 Å relative to those neighbours.", "At a charge of +1 it or the atoms near it can rearrange, but the best such structure that was found misses being stable by 0.17 eV where it comes nearest: it has 4 Te at 2.59 to 2.76 Å, where Mg had 4 Te at 2.78 Å, and lies 0.5 Å off the site, and 2 Te atoms have moved 0.8 to 0.9 Å off their sites, and two Te have formed a bond of 2.85 Å.", "These energies put the crystal 3 meV per atom above its competing phases of other formulas, which is within the functional's error, so it is taken as level with them, which narrows the chemical potentials' range or fixes them.", "The following capture's numbers are only for information, and aren't settled, since the carrier is loosely trapped, and in GaN such a one's emission came out 0.8 eV too low. At a charge of 0 the defect can capture an electron from the conduction-band bottom, which frees 1.96 eV. The atoms then move, by 3.9 amu^½ Å in mass-weighted distance, and give 0.34 eV to phonons, so the emission peaks at 1.62 eV. Of that relaxation, 0.08 eV is the correction for the cell's size, mostly for the ions' polarisation beyond it. The motion and its forces are only those within the cell. By the forces that set off that motion, the phonons' mean energy is 25 meV, and so the Huang–Rhys factor is 14. That makes the band 0.22 eV wide at half its height in the cold, and 0.32 eV at 300 K. The two states' parabolas cross 1.9 eV up, which is the classical barrier to capture without light. Any error in HSE06's gap passes into these energies.", "With the Fermi level less than 0.96 eV below the conduction-band bottom its energy is below zero, so it would form until it had pushed the Fermi level back."]}, "run_times": {"this_property": ["Our DFT code, r²SCAN single point, 2 runs (4 atoms): 6 s (64 k-points) and 6 s (256 k-points) on 4 vCPUs (AMD EPYC).", "Our DFT code, r²SCAN single point with band energies, 3 runs (4 atoms): from 4 s (245 k-points, bands at 4 k-points) to 9 s (64 k-points, bands at 66 k-points) on 4 vCPUs, summing to 19 s.", "Our DFT code, HSE06 single point with band energies (4 atoms, 64 k-points, bands at 1 k-point): 11 s on 16 vCPUs (AMD EPYC).", "Our DFT code, r²SCAN DFPT Γ-point phonons, permittivity and Born charges with their ground state (4 atoms, 108 k-points, further k-points of its own for the field's response): 1.9 min on 4 vCPUs (Intel Xeon Platinum 8259CL).", "pydefect, finite-size charge corrections, 12 runs: 2 to 3 s each on 4 vCPUs, summing to 25 s.", "Its runs, timed or not, include those on the perfect crystal, and any on an element, but not those behind its hull of competing phases."]}}